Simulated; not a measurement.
{"material": "amorphous SiO₂", "defect": "interstitial Fe", "method": "These results are calculated by density functional theory, in the hybrid HSE06 unless a key names another functional. The film is modelled by 6 periodic cells, with no surface, which were chosen from 12 for a low energy, a wide gap and few dangling bonds. First the learned potential PET-MAD-S 1.6 quenched them from the melt at about 80 K/ps, with springs to keep hot anions from pairing. r²SCAN then aged each by keeping whichever of over 100 local disturbances lowered it, and r²SCAN+rVV10 relaxed it to zero stress. Plain r²SCAN then relaxed its atoms once more. Each site is a random hollow of a cell. The film only relaxes about the defect, and isn't melted or annealed with it, so an impurity that was there during growth may be bonded otherwise. The search can move the defect by a bond or more, and to another place at each charge. Our plane-wave PAW DFT code relaxed each charge at fixed volume and spin, first in r²SCAN (500 eV) from distorted starts and from the neighbouring charges' structures, and then in HSE06 (450 eV) from the best of those, at the k-point (¼, ¼, ¼), with Γ too for the band edges. Spin–orbit coupling and zero-point motion are left out. Charged cells have Kumagai and Oba's correction, and vertical levels that of Gake et al., both in our own code, with the film's dielectric constants from perturbation theory in r²SCAN, at Γ in one to three of its cells.", "known_error": "In our tests, mostly on vacancies, H and main-group guests in oxides and nitrides, a site's thermodynamic level in HSE06 moved by 0.05 eV in VASP at the same structures (root mean square), by 0.2 in a cell four times as large, and by 0.2 with 60% more starts, which moved a mean of six sites by 0.1. Most hardly moved, and a few by 1 eV or more. Those starts moved HSE06's vertical levels by 0.4 eV, and formation energies in both HSE06 and r²SCAN by 0.2, apart from two sites in Si₃N₄. Where we compared them, HSE06's gaps of such cells lay from about 1.5 eV under measured ones (SiO₂ and AlN) to about 1 over (Nb₂O₅), so whether a level near an edge is in a real film's gap isn't settled.", "check_against_measurements": "In HSE06, eleven vertical levels in amorphous oxides were 0.9 eV from measured absorption, photoemission and detrapping energies (root mean square), which misses our bar of 0.6, though an absorption also has the attraction that these leave out. The error in a change was 1.2 eV, against 2.1 for predicting none. HSE06's thermodynamic levels in two silicate glasses failed against redox potentials in melts: under 80% of pairs were in order, and changes were worse than predicting none. A melt compensates each charge and these cells don't, and the errors follow the defect's charge, by about 1 eV for each unit.", "warnings": ["Some of these results are doubtful; see the notes after them."], "definitions": "A level is the Fermi level at which two relaxed charges are equal in energy, whatever barrier lies between them. A vertical level keeps the atoms of its first charge, and has no attraction between electron and hole. Each method's edges are its own highest filled and lowest empty levels of the same cell with nothing added. They can be tail states, and they and the film's own traps can lie on the miscoordinated atoms that a fast quench leaves. U is the level at which a charge gains an electron less that at which it loses one. It is given only at sites where every carrier is on or beside the defect, and the spin on the Fe changes in both steps with no bond between anions made or broken, so its mean needn't be the difference of the mean levels. A carrier counts as spread if under about half of it lies in a sphere of 15 atoms' volume. So small a cell can't hold a shallow, hydrogen-like state. A state with no unpaired electron is spin-restricted. Each method has its own state of each charge, which is the lowest that it found, except that one with a spread carrier has to be 0.7 eV lower to count, and one with a carrier trapped elsewhere 0.5 eV. Charges that weren't tried can be lower, as the film itself can trap further carriers. A bond is any contact within 0.45 Å of the covalent radii's sum that no third atom bridges at over 80°. Formation energies have the Fermi level at the method's own valence edge, and exchange atoms with bcc Fe. They leave out what the glass itself gained, where undoing the defect shows a gain. If the Fe held all the change, its formal valence would be the charge. An atom's spin or share is that in its Voronoi cell.", "charges_tried": ["+2", "+1", "0"], "charges_left_out_as_too_large_for_the_cell": ["+4", "+3"], "site": "1 of 6", "place_angstrom": [7.49, 6.67, 8.46], "the_host_cells_atoms_by_number_of_bonds_in_r2scan": {"O": {"2": 72}, "Si": {"4": 36}}, "structure_before_relaxing_made_from_the_r2scan_host": {"lattice_angstrom": [[11.376, -0.183, 0.083], [-0.183, 11.779, 0.377], [0.083, 0.377, 11.96]], "positions_angstrom": {"O1": [1.97, 9.82, 11.91], "O2": [2.3, 9.64, 4.19], "O3": [10.48, 2.21, 10.49], "O4": [1.3, 4.61, 3.98], "O5": [5.87, 3.27, 6.01], "O6": [4.55, 8.43, 3.78], "O7": [4.61, 11.02, 4.01], "O8": [11.03, 9.3, 10.87], "O9": [1.16, 7.24, 3.78], "O10": [1.61, 10.75, 9.49], "O11": [3.93, 6.27, 11.7], "O12": [4.97, 10.13, 6.44], "O13": [10.45, 5.49, 7.13], "O14": [9.49, 6.19, 12.12], "O15": [6.29, 6.56, 4.25], "O16": [8.74, 8.62, 4.32], "O17": [3.85, 6.69, 9.14], "O18": [0.23, 9.35, 2.57], "O19": [5.28, 1.68, 1.22], "O20": [6.49, 10.69, 10.13], "O21": [9.2, 9.83, 6.56], "O22": [8.81, 4.47, 2.39], "O23": [4.32, 10.02, 8.95], "O24": [0.41, 2.1, 4.07], "O25": [6.4, 5.69, 6.76], "O26": [2.71, 11.08, 7.15], "O27": [5.01, 6.68, 1.91], "O28": [6.47, 3.86, 8.61], "O29": [10.86, 10.85, 0.69], "O30": [0.01, 9.15, 5.22], "O31": [6.12, 5.9, 10.27], "O32": [1.33, 6.48, 8.06], "O33": [1.57, 1.25, 7.79], "O34": [4.58, 4.18, 1.63], "O35": [8.68, 10.7, 11.4], "O36": [2.53, 0.57, 12.23], "O37": [7.26, 2.81, 3.79], "O38": [0.4, 1.68, 1.44], "O39": [8.39, 0.94, 9.36], "O40": [8.34, 3.88, 6.79], "O41": [9.13, 7.06, 2.36], "O42": [0.98, 3.34, 6.29], "O43": [11.14, 4.56, 11.08], "O44": [3.51, 9.99, 1.9], "O45": [5.22, 8.38, 10.73], "O46": [10.27, 3.97, 5.01], "O47": [10.62, 11.44, 3.35], "O48": [2.98, 8.46, 7.41], "O49": [6.85, 8.41, 2.46], "O50": [8.49, 4.7, 10.19], "O51": [8.59, 6.02, 5.35], "O52": [1.84, 8.19, 9.87], "O53": [10.85, 8.11, 7.69], "O54": [10.34, 6.46, 9.56], "O55": [6.0, 0.86, 5.24], "O56": [10.48, 1.89, 7.87], "O57": [2.49, 5.82, 1.98], "O58": [6.36, 3.37, 11.1], "O59": [7.77, 2.43, 1.17], "O60": [2.82, 2.29, 1.79], "O61": [9.56, 1.97, 2.91], "O62": [0.11, 10.85, 7.28], "O63": [9.08, 9.69, 2.03], "O64": [10.58, 11.65, 9.97], "O65": [0.95, 3.55, 8.92], "O66": [7.04, 0.82, 11.59], "O67": [11.23, 5.51, 2.11], "O68": [4.67, 2.54, 3.69], "O69": [4.29, 10.86, 11.42], "O70": [7.08, 10.49, 5.05], "O71": [1.66, 2.88, 11.32], "O72": [7.17, 8.11, 6.27], "Si73": [8.43, 8.43, 2.76], "Si74": [10.99, 1.27, 2.9], "Si75": [2.52, 7.44, 8.6], "Si76": [9.83, 5.47, 10.72], "Si77": [10.29, 10.69, 11.25], "Si78": [1.83, 1.63, 0.7], "Si79": [5.08, 9.95, 10.34], "Si80": [6.75, 4.14, 7.05], "Si81": [5.96, 2.37, 4.67], "Si82": [9.43, 4.84, 6.08], "Si83": [3.73, 9.78, 3.46], "Si84": [5.6, 11.08, 5.29], "Si85": [8.33, 2.94, 2.59], "Si86": [7.11, 6.62, 5.65], "Si87": [11.09, 6.58, 8.14], "Si88": [2.96, 10.51, 0.49], "Si89": [1.41, 11.43, 8.04], "Si90": [4.35, 2.66, 2.11], "Si91": [10.75, 9.39, 6.72], "Si92": [0.4, 3.38, 10.44], "Si93": [3.75, 9.9, 7.46], "Si94": [4.8, 6.82, 10.46], "Si95": [0.4, 3.55, 4.8], "Si96": [1.25, 9.54, 10.5], "Si97": [0.92, 8.83, 3.95], "Si98": [9.98, 1.26, 9.28], "Si99": [6.57, 1.88, 0.26], "Si100": [9.66, 5.68, 1.75], "Si101": [1.19, 5.85, 2.94], "Si102": [0.66, 2.57, 7.66], "Si103": [8.03, 9.31, 5.59], "Si104": [5.67, 7.51, 3.1], "Si105": [7.53, 11.69, 10.82], "Si106": [10.56, 10.31, 2.19], "Si107": [3.94, 5.63, 1.33], "Si108": [6.88, 4.48, 10.05], "Fe109": [7.49, 6.67, 8.46]}}, "gap_in_hse06_ev": 7.56, "gap_in_r2scan_ev": 6.42, "levels": [{"charges": "+2/+1", "above_valence_edge_in_hse06_ev": 3.11, "below_conduction_edge_in_hse06_ev": 4.45, "above_valence_edge_in_r2scan_ev": 2.0}, {"charges": "+1/0", "above_valence_edge_in_hse06_ev": 4.78, "below_conduction_edge_in_hse06_ev": 2.79, "above_valence_edge_in_r2scan_ev": 3.89}], "vertical_levels": [{"from_charge": "+2", "to_charge": "+1", "above_valence_edge_in_hse06_ev": 4.13, "below_conduction_edge_in_hse06_ev": 3.43}, {"from_charge": "+1", "to_charge": "+2", "above_valence_edge_in_hse06_ev": 2.09, "below_conduction_edge_in_hse06_ev": 5.47}, {"from_charge": "+1", "to_charge": "0", "above_valence_edge_in_hse06_ev": 7.24, "below_conduction_edge_in_hse06_ev": 0.32}, {"from_charge": "0", "to_charge": "+1", "above_valence_edge_in_hse06_ev": 2.33, "below_conduction_edge_in_hse06_ev": 5.24}], "u_by_charge_in_hse06_ev": {"+1": 1.67}, "states_in_hse06": [{"charge": "+2", "unpaired_electrons": 4, "carriers": "on or beside the defect", "lowest_of_the_charges_tried_at_fermi_levels": "below 3.11 eV", "formation_energy_in_r2scan_ev": -2.17, "correction_included_in_hse06_ev": 2.08, "bonds_of_the_added_Fe": "O at 2.02, O at 2.12, O at 2.14, O at 2.15 Å", "atoms_with_most_spin": [{"atom": "Fe109", "spin": 3.78}], "unpaired_electrons_tried_in_either_method": [0, 2, 4], "starts": {"HSE06": 1, "r²SCAN": 13}, "largest_force_ev_per_angstrom": 0.045, "relaxed_positions_of_atoms_that_moved_over_0.15_angstrom": {"O2": [2.25, 9.48, 4.31], "O7": [4.43, 11.04, 4.18], "O10": [1.47, 10.64, 9.36], "O12": [5.04, 10.3, 6.63], "O15": [6.24, 6.52, 4.12], "O16": [8.22, 8.28, 4.41], "O17": [4.01, 6.66, 9.05], "O21": [9.05, 9.67, 6.53], "O23": [4.18, 10.21, 9.08], "O25": [6.37, 5.79, 6.61], "O26": [2.54, 10.88, 7.06], "O27": [4.79, 6.76, 1.87], "O28": [6.4, 4.07, 8.57], "O29": [10.75, 10.76, 0.76], "O30": [-0.18, 9.07, 5.15], "O44": [3.37, 10.01, 2.01], "O48": [3.41, 8.37, 7.47], "O49": [6.78, 8.33, 2.26], "O57": [2.36, 5.74, 1.91], "O62": [-0.05, 10.87, 7.15], "O63": [9.02, 9.72, 2.37], "O69": [4.37, 10.83, 11.61], "O72": [6.87, 8.08, 6.33], "Si86": [7.19, 6.69, 5.4], "Si89": [1.26, 11.37, 7.94], "Si93": [3.77, 10.03, 7.56], "Si103": [7.81, 9.29, 5.62], "Fe109": [5.23, 7.26, 7.39]}}, {"charge": "+1", "unpaired_electrons": 3, "carriers": "on or beside the defect", "lowest_of_the_charges_tried_at_fermi_levels": "above 3.11 eV and below 4.78 eV", "formation_energy_in_r2scan_ev": -0.17, "correction_included_in_hse06_ev": 0.59, "bonds_of_the_added_Fe": "O at 2.04, O at 2.18, O at 2.18 Å", "atoms_with_most_spin": [{"atom": "Fe109", "spin": 2.94}], "other_minima": [{"uncorrected_energy_over_this_in_hse06_ev": 0.07, "unpaired_electrons": 3}], "unpaired_electrons_tried_in_either_method": [1, 3, 5], "starts": {"HSE06": 2, "r²SCAN": 20}, "largest_force_ev_per_angstrom": 0.031, "relaxed_positions_of_atoms_that_moved_over_0.15_angstrom": {"O2": [2.3, 9.49, 4.27], "O7": [4.49, 11.03, 4.14], "O12": [5.02, 10.22, 6.57], "O16": [8.58, 8.52, 4.3], "O23": [4.23, 10.15, 9.05], "O26": [2.6, 10.9, 7.1], "O48": [3.24, 8.35, 7.5], "Si86": [7.17, 6.62, 5.49], "Fe109": [4.97, 7.03, 7.34]}}, {"charge": "0", "unpaired_electrons": 4, "carriers": "on or beside the defect", "lowest_of_the_charges_tried_at_fermi_levels": "above 4.78 eV", "formation_energy_in_r2scan_ev": 3.72, "bonds_of_the_added_Fe": "O at 1.83, O at 2.27, Si at 2.38 Å", "atoms_with_most_spin": [{"atom": "Fe109", "spin": 3.69}, {"atom": "O48", "spin": 0.14, "from_the_added_atom_angstrom": 1.8, "bonds": "Si at 1.59, Fe at 1.83 Å"}], "unpaired_electrons_tried_in_either_method": [0, 2, 4], "starts": {"HSE06": 1, "r²SCAN": 21}, "largest_force_ev_per_angstrom": 0.044, "relaxed_positions_of_atoms_that_moved_over_0.15_angstrom": {"O4": [1.12, 4.69, 3.95], "O5": [6.0, 3.19, 5.93], "O7": [4.66, 11.07, 4.16], "O9": [1.31, 7.32, 3.82], "O11": [3.85, 6.41, 11.75], "O12": [5.27, 11.48, 6.75], "O13": [10.45, 5.56, 6.99], "O14": [9.53, 6.37, 12.01], "O15": [6.12, 6.66, 4.38], "O17": [3.71, 6.54, 9.17], "O22": [9.17, 4.42, 2.13], "O23": [4.39, 10.09, 8.83], "O31": [5.98, 5.82, 10.3], "O32": [1.03, 6.26, 8.55], "O34": [4.59, 4.2, 1.48], "O37": [7.31, 3.35, 3.57], "O41": [8.97, 7.02, 2.33], "O43": [11.03, 4.64, 10.92], "O44": [3.57, 10.19, 1.91], "O45": [5.17, 8.36, 10.59], "O48": [2.57, 7.73, 7.12], "O50": [8.32, 4.63, 10.36], "O52": [1.94, 8.29, 9.77], "O54": [9.89, 6.44, 9.4], "O55": [6.62, 1.07, 4.47], "O58": [6.2, 3.24, 11.04], "O67": [11.31, 5.87, 2.03], "O68": [4.73, 2.71, 3.62], "O71": [1.58, 3.0, 11.36], "Si75": [2.34, 7.22, 8.61], "Si76": [9.67, 5.49, 10.67], "Si81": [6.15, 2.61, 4.42], "Si83": [3.74, 9.96, 3.48], "Si84": [5.83, 11.43, 5.25], "Si85": [8.42, 3.05, 2.42], "Si87": [10.93, 6.54, 8.18], "Si93": [4.19, 10.31, 7.22], "Si100": [9.75, 5.82, 1.63], "Si108": [6.74, 4.41, 10.07], "Fe109": [3.92, 8.28, 6.02]}}], "notes_on_the_results": {"warnings": ["HSE06 often shares a hole between two O in silica, as at five of our six sites of Al there, where spin resonance finds it on one."]}}